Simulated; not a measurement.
{"formula": "Rb3BS3", "space_group": "P2_1/c", "property": "band gap under pressure", "method": {"name": "r²SCAN+rVV10, from cells of slightly less and more volume with the shape and atoms relaxed, at 0 K", "program": "dft", "known_error": "In our tests of r²SCAN on nine mostly stiff crystals without moments, the gap's dE/d ln V was on average 1.0 eV from the measured one and its dE/dP 7 meV per GPa, though a soft crystal's error per GPa can be many times that."}, "notes": ["The remaining notes are on the crystal's structure and ground state.", "The gap in r²SCAN+rVV10 is typically 20 to 30% too narrow, by our tests."], "caution": "Some of these results are doubtful; see the notes after them.", "structure": {"cell": {"a": 10.107, "b": 6.345, "c": 13.029, "beta": 103.33}, "sites": [["Rb", "4e", 0.0364, 0.222, 0.3588], ["Rb", "4e", 0.2574, 0.6494, 0.4931], ["Rb", "4e", 0.4009, 0.0619, 0.2996], ["B", "4e", 0.2331, 0.1199, 0.6274], ["S", "4e", 0.0827, 0.2136, 0.1179], ["S", "4e", 0.2814, 0.5735, 0.2349], ["S", "4e", 0.3409, 0.1536, 0.5334]], "relaxed_in": "r²SCAN+rVV10", "starting_structure": "a measured one from the Crystallography Open Database"}, "values": {"gap_slope_with_pressure_meV_per_GPa": -21.6, "gap_slope_with_log_volume_eV": 0.34, "least_direct_gap_slope_with_log_volume_eV": 0.47, "hydrostatic_bulk_modulus_GPa": 15.7}, "ground_state": {"method": "r²SCAN+rVV10", "program": "dft", "energy_above_hull_meV_per_atom": 0, "band_gap_eV": 2.97, "magnetic_order": "none"}, "notes_on_the_results": {"notes": ["With 2% less and more volume (steps of 0.02 in ln V), and the shape and atoms relaxed, the pressure changes by +0.32 and −0.31 GPa, which is a bulk modulus of 15.7 GPa. Each 1% of volume changes a by 0.75%, b by 0.19% and c by 0.18%, and the angles too.", "The r²SCAN+rVV10 gap changes by −5 meV when squeezed and by +8 meV when stretched, so dE/d ln V is 0.34 eV and dE/dP is −21.6 meV per GPa.", "The least direct gap changes by −8 meV when squeezed and by +11 meV when stretched, so its dE/d ln V is 0.47 eV and its dE/dP is −30.1 meV per GPa.", "A slope of under 1 eV in the volume is within the method's error, so even its sign is unsure.", "The remaining notes are on the crystal's structure and ground state.", "Learned potentials relaxed some other structures of this formula and put them higher, and DFT didn't calculate them, so one may still be lower."]}, "run_times": {"this_property": ["r²SCAN+rVV10 relaxation in a fixed cell, 9 runs (28 atoms, 50 k-points): from 16 s (1 step) to 34 s (5 steps) on 16 vCPUs (AMD EPYC), summing to 3.9 min.", "r²SCAN+rVV10 single point with band energies, 3 runs (28 atoms, 12 k-points): from 16 s to 19 s (both of those: bands at 43 k-points) on 16 vCPUs (AMD EPYC), summing to 52 s.", "Together these used 77 vCPU-minutes."]}}